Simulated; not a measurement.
{"formula": "ZnBeSe2", "space_group": "Pmc2_1", "property": "effective masses", "method": {"name": "r²SCAN without spin–orbit coupling or phonons, as the bare bands' conductivity masses, averaged over each edge's carriers at 300 K", "program": "The DFT code and BoltzTraP2 26.3.1", "known_error": "In our tests against HSE06 with spin–orbit coupling, r²SCAN's mean masses were 8% off for the electrons of 12 semiconductors and 13% off for the holes of nine, which were mostly too light."}, "notes": ["A carrier's mass is the harmonic mean over directions.", "The distance to the next band is the least at one k-point, among the states within 0.1 eV of the edge.", "The remaining notes are on the crystal's structure and ground state.", "The gap in r²SCAN is typically 20 to 30% too narrow, by our tests."], "structure": {"cell": {"a": 3.802, "b": 6.64, "c": 6.288}, "sites": [["Zn", "2a", 0, 0.171, 0], ["Be", "2b", 0.5, 0.3395, 0.4964], ["Se", "2a", 0, 0.1822, 0.3883], ["Se", "2b", 0.5, 0.3525, 0.8543]], "relaxed_in": "r²SCAN", "starting_structure": "a calculated one from the Alexandria database"}, "values": {"electron_mass_mₑ": 0.26, "electron_masses_by_direction_mₑ": {"along c": 0.21, "along b": 0.27, "along a": 0.32}, "electron_density_of_states_mass_mₑ": 0.3, "effective_density_of_conduction_states_at_300_K_per_cm3": 4.2e+18, "conduction_bottom_at": "Γ", "distance_to_the_next_conduction_band_eV": 0.23, "hole_mass_mₑ": 0.63, "hole_masses_by_direction_mₑ": {"along a": 0.29, "along c": 1.5, "along b": 1.5}, "hole_density_of_states_mass_mₑ": 0.83, "effective_density_of_valence_states_at_300_K_per_cm3": 1.9e+19, "valence_top_at": "Γ", "distance_to_the_next_valence_band_eV": 0.07}, "ground_state": {"method": "r²SCAN", "program": "dft", "energy_above_hull_meV_per_atom": 23, "magnetic_order": "none"}, "run_times": {"this_property": ["r²SCAN single point with band energies (8 atoms, 54 k-points, bands at 69 k-points): 15 s on 4 vCPUs (AMD EPYC).", "r²SCAN single point with band energies, 5 runs (8 atoms, 54 k-points): from 9 s (bands at 254 k-points) to 12 s (bands at 249 k-points) on 16 vCPUs (AMD EPYC), summing to 52 s.", "BoltzTraP2, band interpolation and Boltzmann transport (8 atoms, 5 bands, 780 irreducible k-points): 27 s on 4 vCPUs (Intel Xeon).", "Together these used 17 vCPU-minutes."]}}